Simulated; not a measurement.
{"formula": "Pd8Cu2In", "space_group": "C2/m", "property": "orbital make-up of the electronic states", "method": {"name": "r²SCAN, with Löwdin's projections of the states", "program": "our DFT code", "known_error": "In our tests on 61 crystals, our DFT code and VASP agreed within 0.05 eV on a centre and 1 point on a share nine times in ten, but another choice of orbitals often changes a share by 10 to 60% of itself, and typically moves a centre by 0.1 eV, or by 0.3 for an early metal's d and 0.7 for a metal's p."}, "notes": ["Our DFT code projects the states on free atoms' orbitals, made orthogonal by Löwdin's method, and our own script averages over energy, so counts and shares are approximate.", "A shell's centre is the mean energy of the middle 80% of its filled states, over all its element's atoms, and its marks are the means around their 10% and 90% points. Its count includes its share of the bonds, so a formally empty shell has one too.", "Energies are from the Fermi level, and states are counted down to −12 eV, or −17 for In 5s and In 5p. A shell may have gaps between its marks, so its centre is a mean and needn't be a level. Weight in a distant band can pull a mark far out, and the centre too.", "Densities of states are of both spins, and are converged to about 5%, except beside narrow peaks and in dips. Those at the Fermi level are averaged over about 0.1 eV, so beside a steep edge they take in its tail.", "The rest of the states lies in shells that aren't named, such as most elements' outer s, or in no orbital, as between the atoms. Most metals' empty p shells aren't projected on, so their neighbours' counts and shares take in part of that weight.", "These states are calculated without spin–orbit coupling, which would split In 5p."], "values": {"filled_shells": {"Pd 4d": {"electrons_per_atom": 9.4, "centre_eV": -2.5, "lower_mark_eV": -4.5, "upper_mark_eV": -0.6}, "Cu 3d": {"electrons_per_atom": 9.8, "centre_eV": -1.98, "lower_mark_eV": -3.6, "upper_mark_eV": -0.8}, "In 5s": {"electrons_per_atom": 1.1, "centre_eV": -6.37, "lower_mark_eV": -7.8, "upper_mark_eV": -1.8}, "In 5p": {"electrons_per_atom": 1.9, "centre_eV": -3.68, "lower_mark_eV": -5.5, "upper_mark_eV": -1.2}}, "states_at_the_fermi_level_per_eV_per_atom": 0.68, "mean_states_per_eV_per_atom_in_ranges_from_the_fermi_level": {"−1.5 to 0 eV": 1.82, "−0.3 to 0 eV": 1.21, "0 to 0.3 eV": 0.46, "0 to 1.5 eV": 0.32}, "shares_at_the_fermi_level_percent": {"Pd 4d": 82, "Cu 3d": 5, "In 5p": 2, "In 5s": 1, "the rest": 9}, "states_at_the_fermi_level_per_eV_per_atom_of_its_element": {"Pd 4d": 0.77, "Cu 3d": 0.2, "In 5s": 0.069, "In 5p": 0.18}}, "structure": {"cell": {"a": 13.853, "b": 3.933, "c": 6.227, "beta": 107.2}, "sites": [["Pd", "4i", 0.0976, 0, 0.4635], ["Pd", "4i", 0.1837, 0, 0.9156], ["Pd", "4i", 0.3567, 0, 0.8001], ["Pd", "4i", 0.4516, 0, 0.2733], ["Cu", "4i", 0.2726, 0, 0.3622], ["In", "2a", 0, 0, 0]], "relaxed_in": "r²SCAN", "starting_structure": "a calculated one from the Alexandria database"}, "ground_state": {"method": "r²SCAN", "program": "our DFT code", "energy_above_hull_meV_per_atom": 12, "magnetic_order": "none"}, "notes_on_the_results": {"notes": ["Within 1.5 eV of the Fermi level the density of states, per eV and atom and averaged over about 0.1 eV, is highest (2.25) at −1.45 eV. Within 1.5 eV of the Fermi level it is lowest (0.25) at +0.90 eV."]}, "run_times": {"this_property": ["Our DFT code, r²SCAN single point with density of states (11 atoms, 600 k-points, 3,179-point k-mesh for the density of states): 94 s on 16 vCPUs (AMD EPYC)."]}}